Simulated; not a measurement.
{"series": "Ions by the loss of Cl from Ru(allyl)Cl(CO)ₙ, in the gas", "what_changes": "the number of CO ligands, n", "about": "These values are gathered from the members' own records, and the series may have further members that aren't given here. A pair of members is compared in the methods that have both. The methods disagree on it if two put it in opposite orders, each by more than any stated margin, and it's otherwise too close to tell if one is within that margin. Signs are counted likewise. A percentage is null where the mean size is within the margin. Agreement between methods doesn't show that they're right.", "quantities": [{"quantity": "the threshold at 0 K of dissociative attachment, with the electron on what is lost, in eV", "methods_and_checks": ["A threshold is the least energy that an electron has to bring for the parts at rest, with no barrier or resonance calculated, and a negative one means that the step gives out energy. Single points in PySCF, in a triple-zeta basis with diffuse functions (quadruple zeta for CCSD(T)), on ωB97X-D3(BJ) structures, with a shared spin–orbit shift and, unless the value is vertical, zero-point energy. A member may never have been made. Each ion has the lowest form that any start reached. Other isomers weren't searched for, and may lie lower. Thresholds of attachment aren't checked against measurements."], "members": [{"member": "e⁻ + Ru(allyl)Cl(CO) → Ru(allyl)(CO) + Cl⁻", "ωB97M-V": 0.31, "PBE0-D3(BJ)": 0.45, "r²SCAN-D4": 0.59, "B2GP-PLYP-D3(BJ)": 0.61, "CCSD(T)": 0.59}, {"member": "e⁻ + Ru(allyl)Cl(CO)2 → Ru(allyl)(CO)2 + Cl⁻", "ωB97M-V": -0.51, "PBE0-D3(BJ)": -0.49, "r²SCAN-D4": -0.37, "B2GP-PLYP-D3(BJ)": -0.34}, {"member": "e⁻ + Ru(allyl)Cl(CO)3 → Ru(allyl)(CO)3 + Cl⁻", "ωB97M-V": -0.05, "PBE0-D3(BJ)": -0.1, "r²SCAN-D4": -0.15, "B2GP-PLYP-D3(BJ)": -0.04}], "agreement": {"margin": 0.05, "all methods": {"on_each_member's_sign": {"agree": 2, "disagree": 0, "too_close_to_tell": 1}, "on_each_pair's_order": {"agree": 3, "disagree": 0}}, "PBE0-D3(BJ) against ωB97M-V": {"on_each_member's_sign": {"agree": 2, "disagree": 0, "too_close_to_tell": 1}, "on_each_pair's_order": {"agree": 3, "disagree": 0}, "mean_difference": 0.0367, "mean_absolute_difference_as_percent_of_the_mean_size": 24.1, "mean_absolute_difference_in_changes_between_members_as_percent_of_their_mean_size": 23.2}, "r²SCAN-D4 against ωB97M-V": {"on_each_member's_sign": {"agree": 2, "disagree": 0, "too_close_to_tell": 1}, "on_each_pair's_order": {"agree": 3, "disagree": 0}, "mean_difference": 0.107, "mean_absolute_difference_as_percent_of_the_mean_size": 59.8, "mean_absolute_difference_in_changes_between_members_as_percent_of_their_mean_size": 46.3}, "B2GP-PLYP-D3(BJ) against ωB97M-V": {"on_each_member's_sign": {"agree": 2, "disagree": 0, "too_close_to_tell": 1}, "on_each_pair's_order": {"agree": 3, "disagree": 0}, "mean_difference": 0.16, "mean_absolute_difference_as_percent_of_the_mean_size": 55.2, "mean_absolute_difference_in_changes_between_members_as_percent_of_their_mean_size": 35.4}}}, {"quantity": "the threshold at 0 K of dissociative ionisation, in eV", "methods_and_checks": ["A threshold is the least energy that an electron has to bring for the parts at rest, with no barrier or resonance calculated, and a negative one means that the step gives out energy. Single points in PySCF, in a triple-zeta basis with diffuse functions (quadruple zeta for CCSD(T)), on ωB97X-D3(BJ) structures, with a shared spin–orbit shift and, unless the value is vertical, zero-point energy. A member may never have been made. Each ion has the lowest form that any start reached. Other isomers weren't searched for, and may lie lower. The check that follows covers only the members that are marked as within it. On 16 measured thresholds of dissociative ionisation (of halomethanes, three hydrides and three carbonyls), ωB97M-V is off by a mean of 0.25 eV (2.1%), which passes the limit of 3% that was set beforehand, as do its trends."], "members": [{"member": "e⁻ + Ru(allyl)Cl(CO) → Ru(allyl)(CO)⁺ + Cl + 2 e⁻", "ωB97M-V": 10.86, "PBE0-D3(BJ)": 10.98, "r²SCAN-D4": 11.18, "B2GP-PLYP-D3(BJ)": 11.08, "CCSD(T)": 11.03}, {"member": "e⁻ + Ru(allyl)Cl(CO)2 → Ru(allyl)(CO)2⁺ + Cl + 2 e⁻", "ωB97M-V": 10.3, "PBE0-D3(BJ)": 10.34, "r²SCAN-D4": 10.53, "B2GP-PLYP-D3(BJ)": 10.42}, {"member": "e⁻ + Ru(allyl)Cl(CO)3 → Ru(allyl)(CO)3⁺ + Cl + 2 e⁻", "ωB97M-V": 10.18, "PBE0-D3(BJ)": 10.22, "r²SCAN-D4": 10.34, "B2GP-PLYP-D3(BJ)": 10.32}], "agreement": {"margin": 0.05, "all methods": {"on_each_member's_sign": {"agree": 3, "disagree": 0}, "on_each_pair's_order": {"agree": 3, "disagree": 0}}, "PBE0-D3(BJ) against ωB97M-V": {"on_each_member's_sign": {"agree": 3, "disagree": 0}, "on_each_pair's_order": {"agree": 3, "disagree": 0}, "mean_difference": 0.0667, "mean_absolute_difference_as_percent_of_the_mean_size": 0.6, "mean_absolute_difference_in_changes_between_members_as_percent_of_their_mean_size": 11.8}, "r²SCAN-D4 against ωB97M-V": {"on_each_member's_sign": {"agree": 3, "disagree": 0}, "on_each_pair's_order": {"agree": 3, "disagree": 0}, "mean_difference": 0.237, "mean_absolute_difference_as_percent_of_the_mean_size": 2.3, "mean_absolute_difference_in_changes_between_members_as_percent_of_their_mean_size": 23.5}, "B2GP-PLYP-D3(BJ) against ωB97M-V": {"on_each_member's_sign": {"agree": 3, "disagree": 0}, "on_each_pair's_order": {"agree": 3, "disagree": 0}, "mean_difference": 0.16, "mean_absolute_difference_as_percent_of_the_mean_size": 1.5, "mean_absolute_difference_in_changes_between_members_as_percent_of_their_mean_size": 14.7}}}, {"quantity": "the threshold at 0 K of dissociative attachment, with the electron on what remains, in eV", "methods_and_checks": ["A threshold is the least energy that an electron has to bring for the parts at rest, with no barrier or resonance calculated, and a negative one means that the step gives out energy. Single points in PySCF, in a triple-zeta basis with diffuse functions (quadruple zeta for CCSD(T)), on ωB97X-D3(BJ) structures, with a shared spin–orbit shift and, unless the value is vertical, zero-point energy. A member may never have been made. Each ion has the lowest form that any start reached. Other isomers weren't searched for, and may lie lower. Thresholds of attachment aren't checked against measurements."], "members": [{"member": "e⁻ + Ru(allyl)Cl(CO) → Ru(allyl)(CO)⁻ + Cl", "note": "The triplet of Ru(allyl)(CO)⁻ lies too close to its singlet to be sure of its spin.", "ωB97M-V": 3.06, "PBE0-D3(BJ)": 3.03, "r²SCAN-D4": 3.09, "B2GP-PLYP-D3(BJ)": 2.7, "CCSD(T)": 2.85}, {"member": "e⁻ + Ru(allyl)Cl(CO)2 → Ru(allyl)(CO)2⁻ + Cl", "ωB97M-V": 1.54, "PBE0-D3(BJ)": 1.36, "r²SCAN-D4": 1.38, "B2GP-PLYP-D3(BJ)": 0.97}, {"member": "e⁻ + Ru(allyl)Cl(CO)3 → Ru(allyl)(CO)3⁻ + Cl", "ωB97M-V": 1.63, "PBE0-D3(BJ)": 1.39, "r²SCAN-D4": 1.3, "B2GP-PLYP-D3(BJ)": 1.12}], "agreement": {"margin": 0.05, "all methods": {"on_each_member's_sign": {"agree": 3, "disagree": 0}, "on_each_pair's_order": {"agree": 2, "disagree": 1}}, "PBE0-D3(BJ) against ωB97M-V": {"on_each_member's_sign": {"agree": 3, "disagree": 0}, "on_each_pair's_order": {"agree": 2, "disagree": 0, "too_close_to_tell": 1}, "mean_difference": -0.15, "mean_absolute_difference_as_percent_of_the_mean_size": 7.2, "mean_absolute_difference_in_changes_between_members_as_percent_of_their_mean_size": 13.8}, "r²SCAN-D4 against ωB97M-V": {"on_each_member's_sign": {"agree": 3, "disagree": 0}, "on_each_pair's_order": {"agree": 2, "disagree": 1}, "mean_difference": -0.153, "mean_absolute_difference_as_percent_of_the_mean_size": 8.3, "mean_absolute_difference_in_changes_between_members_as_percent_of_their_mean_size": 23.7}, "B2GP-PLYP-D3(BJ) against ωB97M-V": {"on_each_member's_sign": {"agree": 3, "disagree": 0}, "on_each_pair's_order": {"agree": 3, "disagree": 0}, "mean_difference": -0.48, "mean_absolute_difference_as_percent_of_the_mean_size": 23.1, "mean_absolute_difference_in_changes_between_members_as_percent_of_their_mean_size": 13.8}}}]}